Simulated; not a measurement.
{"formula": "Ba2HfO4", "space_group": "Pbam", "property": "elastic stiffness", "method": {"name": "r²SCAN, from the stresses under strains of about 1% with the atoms relaxed, at 0 K", "program": "dft", "known_error": "In our tests of r²SCAN on semiconductors and insulators without moments, the bulk modulus was typically 6% from the measured one (167 crystals), and the shear modulus 4%, mostly too high (57)."}, "notes": ["The constants are the independent ones, in Voigt's notation, with x along a and y in the plane of a and b.", "The first three moduli are a polycrystal's, as Hill's means of Reuss's and Voigt's bounds, and they give the sound speeds and the Debye temperature. The hydrostatic bulk modulus is a single crystal's, in the limit of zero pressure. The minimum conductivity is Cahill's estimate of what vibrations alone would carry in the same solid fully disordered, at high temperature, and isn't the crystal's.", "An elastically stable crystal can still have unstable vibrations.", "The values leave out spin–orbit coupling.", "The remaining notes are on the crystal's structure and ground state.", "The gap in r²SCAN is typically 20 to 30% too narrow, by our tests."], "caution": "The crystal's structure or ground state is in some doubt; see the notes after the results.", "values": {"bulk_modulus_GPa": 107, "shear_modulus_GPa": 44.6, "young_modulus_GPa": 117, "poisson_ratio": 0.32, "elastically_stable": true, "elastic_constants_GPa": {"C11": 177, "C12": 101, "C13": 50.8, "C22": 141, "C23": 61.2, "C33": 219, "C44": 57.5, "C55": 26.7, "C66": 50.8}, "density_g_per_cm3": 7.29, "hydrostatic_bulk_modulus_GPa": 106, "bulk_modulus_bounds_GPa": [106, 107], "shear_modulus_bounds_GPa": [40.6, 48.6], "universal_anisotropy_index": 1.0, "bulk_over_shear_modulus": 2.39, "young_moduli_along_x_y_z_GPa": [105, 78.4, 192], "linear_compressibilities_along_x_y_z_per_TPa": [2.51, 4.05, 2.85], "longitudinal_sound_speed_km_per_s": 4.77, "transverse_sound_speed_km_per_s": 2.47, "mean_sound_speed_km_per_s": 2.77, "debye_temperature_K": 322, "minimum_lattice_thermal_conductivity_W_per_m_K": 0.82}, "structure": {"cell": {"a": 6.434, "b": 10.695, "c": 3.423}, "sites": [["Ba", "4g", 0.0623, 0.3229, 0], ["Hf", "2b", 0, 0, 0.5], ["O", "4g", 0.1966, 0.0477, 0], ["O", "4h", 0.1274, 0.8236, 0.5]], "relaxed_in": "r²SCAN", "starting_structure": "a guess, made by putting other elements into a known structure and scaling its cell"}, "ground_state": {"method": "r²SCAN", "program": "dft", "energy_above_hull_meV_per_atom": 143, "magnetic_order": "none"}, "notes_on_the_results": {"notes": ["The remaining notes are on the crystal's structure and ground state.", "The crystal lies 143 meV per atom above another structure of this formula, one from the Materials Project in space group I4/mmm."]}, "run_times": {"this_property": ["r²SCAN relaxation in a fixed cell for the elastic constants, 7 runs (14 atoms, 72 k-points): from 10 s (1 step) to 23 s (5 steps) on 16 vCPUs (AMD EPYC), summing to 1.7 min."]}}